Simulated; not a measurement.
{"formula": "YMnS3", "space_group": "Pnma", "property": "orbital make-up of the electronic states", "method": {"name": "r²SCAN, with Löwdin's projections of the states", "program": "our DFT code", "known_error": "In our tests on 61 crystals, our DFT code and VASP agreed within 0.05 eV on a centre and 1 point on a share nine times in ten, but another choice of orbitals often changes a share by 10 to 60% of itself, and typically moves a centre by 0.1 eV, or by 0.3 for an early metal's d and 0.7 for a metal's p."}, "notes": ["Our DFT code projects the states on free atoms' orbitals, made orthogonal by Löwdin's method, and our own script averages over energy, so counts and shares are approximate.", "A shell's centre is the mean energy of the middle 80% of its filled states, over all its element's atoms, and its marks are the means around their 10% and 90% points. Its count includes its share of the bonds, so a formally empty shell has one too.", "Energies are from the Fermi level, and states are counted down to −12 eV, or −17 for Y 4d and S 3p. A shell may have gaps between its marks, so its centre is a mean and needn't be a level. Weight in a distant band can pull a mark far out, and the centre too.", "Densities of states are of both spins, and are converged to about 5%, except beside narrow peaks and in dips. Those at the Fermi level are averaged over about 0.1 eV, so beside a steep edge they take in its tail.", "The rest of the states lies in shells that aren't named, such as most elements' outer s, or in no orbital, as between the atoms. Most metals' empty p shells aren't projected on, so their neighbours' counts and shares take in part of that weight.", "The d shell of Y is wide enough to take in part of the neighbours' states, so its weight in the filled states and at the Fermi level can be too high.", "The remaining notes are on the crystal's structure and ground state.", "r²SCAN can give a metal moments that are too large, or that the real one lacks, and can choose the wrong order."], "caution": "The crystal's structure or ground state is in some doubt; see the notes after the results.", "structure": {"cell": {"a": 7.06, "b": 8.928, "c": 6.213}, "sites": [["Y", "4c", 0.1117, 0.25, 0.4582], ["Mn", "4a", 0, 0, 0], ["S", "4c", 0.4681, 0.25, 0.6303], ["S", "8d", 0.1735, 0.5576, 0.6848]], "relaxed_in": "r²SCAN", "starting_structure": "a calculated one from the Alexandria database"}, "values": {"filled_shells": {"Y 4d": {"electrons_per_atom": 1.7, "centre_eV": null, "lower_mark_eV": null, "upper_mark_eV": -1.4}, "Mn 3d": {"electrons_per_atom": 5.2, "centre_eV": -3.44, "lower_mark_eV": -4.9, "upper_mark_eV": -1.5}, "S 3p": {"electrons_per_atom": 4.8, "centre_eV": -2.91, "lower_mark_eV": -5.0, "upper_mark_eV": -1.0}}, "states_at_the_fermi_level_per_eV_per_atom": 0.11, "mean_states_per_eV_per_atom_in_ranges_from_the_fermi_level": {"−1.5 to 0 eV": 0.48, "−0.3 to 0 eV": 0.14, "0 to 0.3 eV": 0.11, "0 to 1.5 eV": 0.18}, "shares_at_the_fermi_level_percent": {"S 3p": 56, "Mn 3d": 32, "Y 4d": 5, "the rest": 8}, "states_at_the_fermi_level_per_eV_per_atom_of_its_element": {"Y 4d": 0.026, "Mn 3d": 0.17, "S 3p": 0.1}}, "ground_state": {"method": "r²SCAN", "program": "our DFT code", "energy_above_hull_meV_per_atom": 15, "magnetic_order": "ferromagnetic"}, "notes_on_the_results": {"notes": ["Part of Y 4d lies far down, among the s bands, which pull its lower mark down to −12.5 eV, and can pull its centre too, which comes out at −4.24 eV, so neither is given as a value.", "Within 1.5 eV of the Fermi level the density of states, per eV and atom and averaged over about 0.1 eV, is highest (0.85) at the lower end of that range. Within 1.5 eV of the Fermi level it is lowest (0.098) at +0.75 eV.", "The remaining notes are on the crystal's structure and ground state.", "The gap depends on the magnetic order: on the k-points of the final runs in r²SCAN, an order with opposed spins at +9.5 meV per Mn has a gap of about 0.3 eV, where the given order has none.", "The ground state's bands, in r²SCAN, touch or overlap only slightly, and that functional can close a real gap."]}, "run_times": {"this_property": ["Our DFT code, r²SCAN single point with density of states (20 atoms, 120 k-points, 880-point k-mesh for the density of states, spin-polarised): 1.9 min on 16 vCPUs (AMD EPYC)."]}}